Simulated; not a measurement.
{"material": "amorphous Co₅₅Fe₂₅B₁₀Ti₁₀", "nominal_atomic_percent": {"B": 10.0, "Co": 55.0, "Fe": 25.0, "Ti": 10.0}, "how_its_cells_were_made": "The learned potential PET-OMat-S 1.0 cooled 4 melts of about 100 atoms (starting temperature 2800 to 3000 K) at 76 to 82 K/ps, with its pressure corrected to DFT's, to 45% of their starting temperature, and then to 300 K in a few ps. VASP, in r²SCAN at one k-point, with collinear spin from a ferromagnetic start, then relaxed each glass's atoms and volume at 0 K. So fast a quench leaves more disorder than a real glass has, and the composition may really crystallise or unmix.", "cell": "Number 1 of 4. One cell's values scatter about the glass's.", "atoms_in_the_cell": {"B": 10, "Co": 54, "Fe": 25, "Ti": 10}, "structure": {"method": "A learned potential's quench, relaxed in r²SCAN by VASP.", "cubic_cell_side_angstrom": 10.322, "positions_angstrom": {"B": [[9.41, 1.26, 3.95], [2.79, 3.58, 1.18], [3.39, 9.78, 6.49], [4.75, 8.48, 1.41], [3.47, 4.72, 8.29], [5.53, 3.49, 10.24], [7.02, 6.06, 4.51], [9.88, 9.74, 8.12], [7.15, 6.52, 9.52], [10.19, 7.95, 2.79]], "Co": [[6.59, 0.49, 5.08], [6.01, 6.44, 6.25], [0.73, 3.63, 1.64], [4.11, 6.48, 1.65], [5.01, 7.24, 10.0], [6.55, 3.33, 4.04], [1.78, 7.56, 2.6], [3.0, 6.6, 8.9], [10.29, 8.54, 6.58], [3.91, 4.65, 10.26], [5.73, 1.61, 9.47], [7.22, 10.17, 8.8], [4.89, 9.8, 10.17], [1.01, 4.28, 3.91], [3.8, 1.07, 7.84], [2.71, 5.06, 2.63], [8.78, 4.04, 0.86], [6.25, 5.27, 0.6], [4.95, 1.71, 3.45], [9.41, 3.84, 7.46], [1.96, 7.28, 6.91], [3.07, 3.33, 6.8], [0.14, 0.48, 5.64], [8.26, 6.57, 0.93], [9.09, 9.73, 10.06], [8.2, 2.1, 5.48], [7.02, 0.53, 0.79], [2.65, 6.4, 4.55], [4.97, 3.35, 8.19], [0.09, 3.12, 9.66], [7.58, 1.14, 3.14], [1.63, 10.11, 7.41], [7.83, 5.78, 7.72], [0.48, 0.8, 9.37], [3.83, 5.6, 6.52], [4.17, 7.91, 5.97], [7.27, 3.9, 9.11], [0.86, 9.65, 1.07], [0.9, 1.83, 3.39], [1.16, 2.29, 7.42], [6.94, 1.85, 7.44], [8.31, 1.94, 9.66], [0.96, 8.34, 8.99], [10.13, 6.27, 7.22], [5.48, 9.98, 7.05], [2.91, 2.64, 2.92], [8.28, 7.28, 6.0], [9.07, 3.23, 3.21], [1.81, 1.66, 1.0], [10.31, 7.54, 0.69], [0.61, 9.88, 3.33], [8.45, 7.08, 3.52], [1.42, 4.81, 8.39], [4.04, 8.11, 3.38]], "Fe": [[4.39, 1.84, 1.05], [6.34, 7.99, 7.98], [2.66, 0.09, 9.8], [1.38, 4.86, 6.06], [4.88, 4.06, 2.22], [9.55, 5.53, 9.47], [5.81, 9.89, 2.53], [5.45, 5.62, 8.44], [8.75, 7.86, 8.66], [6.91, 2.77, 1.44], [0.06, 2.79, 5.42], [4.39, 10.06, 4.72], [6.87, 8.46, 0.21], [4.99, 5.92, 4.1], [9.31, 1.4, 7.59], [6.27, 7.23, 2.35], [0.35, 7.01, 4.72], [7.44, 5.0, 2.7], [3.71, 8.7, 8.29], [5.04, 2.05, 5.93], [2.78, 8.19, 0.48], [2.09, 8.92, 4.95], [3.77, 3.89, 4.66], [10.07, 5.68, 2.44], [8.07, 9.71, 6.75]], "Ti": [[2.67, 2.71, 9.35], [8.98, 4.94, 5.06], [8.39, 9.09, 1.97], [3.02, 10.17, 2.38], [8.95, 9.32, 4.5], [6.34, 8.37, 4.79], [1.6, 5.71, 0.45], [9.57, 1.4, 1.46], [6.52, 4.13, 6.36], [2.52, 1.37, 5.25]]}}, "density": {"method": "The volume that VASP's r²SCAN gave after the learned potential's quench.", "known_error": "Against 31 measured amorphous metals it was 3% high on average, and its root-mean-square error in a change was 9%.", "g_per_cm3": 7.8}}